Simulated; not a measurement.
{"formula": "LaHf2Rh2", "space_group": "I4/mmm", "property": "relaxed structure and formation energy", "method": {"name": "r²SCAN", "program": "dft", "known_error": "On alloys and other crystals with few anions or none in our tests, it missed measured formation enthalpies by 0.05 eV per atom and volumes by 1.5% on average. Its competing phases and elements may have used any of our builds. Put on one zero, their energies agreed within 0.13 meV per atom in nine of ten, but about one magnetic run in fifty ended in another state."}, "notes": ["A learned potential took the relaxation's first steps, and DFT finished it. No distortion of lower symmetry was looked for, except any that an order of spins or orbitals brings, so the crystal may be unstable against one.", "The values with spin–orbit coupling rest on a further run, with no atom moved. All the others leave it out.", "The hull is built from a list of measured and predicted phases of these elements, in the same method. Most of those were relaxed by a learned potential and then loosely by DFT, which in a few left the potential's cell as it was.", "In our tests the cohesive energies of 22 transition metals missed by 0.4 eV per atom on average, and a compound carries its elements' errors in proportion.", "The states at the Fermi level are averaged over about 0.1 eV.", "The formation energy is relative to double hcp La, hcp Hf and fcc Rh.", "Our list of phases has no other structure of this formula, so none was compared."], "values": {"formation_energy_eV_per_atom": -0.71, "energy_above_hull_meV_per_atom": 53, "cohesive_energy_eV_per_atom": 6.22, "band_gap_eV": 0.0, "states_at_fermi_level_per_eV_per_atom": 0.81, "unenhanced_sommerfeld_coefficient_mJ_per_K2_per_mol_of_atoms": 1.9, "density_g_per_cm3": 10.46, "volume_Å3_per_atom": 22.29, "magnetic_order": "none", "formation_energy_with_spin_orbit_eV_per_atom": -0.714, "band_gap_with_spin_orbit_eV": 0.0, "states_at_fermi_level_with_spin_orbit_per_eV_per_atom": 0.84, "dimensions_of_bonding": 3, "is_polar": false, "nearest_neighbours_Å": {"Hf–Rh": 2.65, "La–Rh": 3.46}, "neighbours": {"La": "8 Rh at 3.46 Å and 8 Hf at 3.55 Å", "Hf": "4 Rh at 2.65 Å, 4 Hf at 3.19 Å and 4 La at 3.55 Å [distorted cuboctahedron]", "Rh": "4 Hf at 2.65 Å, 1 Rh at 2.69 Å and 4 La at 3.46 Å"}, "lowest_mixture_of_other_formulas": [{"formula": "LaHfRh", "space_group": "P4/nmm", "share_of_atoms": 0.6, "formation_energy_eV_per_atom": -0.642, "structure_is_from": "OQMD"}, {"formula": "HfRh", "space_group": "Cmcm", "share_of_atoms": 0.4, "formation_energy_eV_per_atom": -0.946, "structure_is_by_analogy": true}], "energy_above_that_mixture_meV_per_atom": 53}, "structure": {"cell": {"a": 4.511, "c": 10.951}, "sites": [["La", "2a", 0, 0, 0], ["Hf", "4d", 0, 0.5, 0.25], ["Rh", "4e", 0, 0, 0.3774]], "relaxed_in": "r²SCAN", "before_relaxation": {"source": "a calculated one from the Alexandria database", "space_group": "I4/mmm", "cell": {"a": 4.518, "c": 11.032}, "sites": [["La", "2a", 0, 0, 0], ["Hf", "4d", 0, 0.5, 0.25], ["Rh", "4e", 0, 0, 0.3775]]}}, "notes_on_the_results": {"notes": ["No lower state came from starting with parallel or opposed spins."]}, "run_times": {"relaxation_and_ground_state": ["The learned potential PET-MAD, first guess at the structure, which DFT may not use (5 atoms): 14 s on 4 vCPUs (AMD EPYC).", "r²SCAN single point, 8 runs: from 7 s (5 atoms, 288 k-points, light settings) to 37 s (10 atoms, 144 k-points, spin-polarised, light settings) on 4 vCPUs (AMD EPYC), summing to 2.1 min.", "r²SCAN single point (10 atoms, 144 k-points, spin-polarised, light settings): 9 s on 16 vCPUs (AMD EPYC).", "r²SCAN relaxation (5 atoms, 400 k-points, 5 steps): 15 s on 4 vCPUs (AMD EPYC).", "r²SCAN single point with band energies (5 atoms, 400 k-points, bands at 184 k-points): 15 s on 4 vCPUs (AMD EPYC).", "r²SCAN single point with density of states (5 atoms, 243 k-points, 1,944-point k-mesh for the density of states): 14 s on 4 vCPUs (AMD EPYC).", "r²SCAN+SOC single point with density of states (5 atoms, 243 k-points, 1,944-point k-mesh for the density of states): 18 s on 16 vCPUs (AMD EPYC).", "Together these used 20 vCPU-minutes."]}}